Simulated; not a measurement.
{"formula": "Cs2KMn(CN)6", "space_group": "P2_1/c", "property": "refractive index and optical absorption", "method": {"name": "r²SCAN by independent particles, moved to HSE06's gap, without excitons, local fields, phonons or spin–orbit coupling", "program": "dft", "known_error": "We have no test on magnets, and in our tests on 54 other crystals with direct gaps over 1.2 eV, it missed the refractive index measured below the gap by 3% on average."}, "notes": ["The onsets share the error of HSE06's gap. In our tests on 44 magnetic insulators of 3d metals, HSE06 missed the measured gap, mostly an edge of absorption, by 0.7 eV on average, and was usually too wide.", "The remaining notes are on the crystal's structure and ground state.", "r²SCAN can choose the wrong magnetic order, or give one to a crystal that really has none."], "caution": "Some of these results are doubtful; see the notes after them.", "values": {"refractive_index_at_long_wavelengths": 1.59, "electronic_permittivity": 2.52, "refractive_index_at_589_nm": 1.61, "refractive_index_at_589_nm_by_polarisation": {"at 17° from c": 1.61, "along b": 1.61, "at 51° from a": 1.62}, "birefringence_at_long_wavelengths": 0.013, "birefringence_at_589_nm": 0.015, "abbe_number": null, "onset_of_direct_absorption_at_1_per_μm_eV": 2.7, "onset_above_band_gap_eV": 0.04, "onset_of_direct_absorption_at_10_per_μm_eV": 5.3, "direct_absorption_at_589_nm_per_μm": 0, "efficiency_of_an_ideal_solar_cell_0.5_μm_thick_by_direct_absorption_percent": 1.6}, "structure": {"cell": {"a": 7.67, "b": 8.234, "c": 13.417, "beta": 123.38}, "sites": [["Cs", "4e", 0.2164, 0.0755, 0.7438], ["K", "2a", 0, 0, 0], ["Mn", "2d", 0.5, 0, 0.5], ["C", "4e", 0.2581, 0.1283, 0.4673], ["C", "4e", 0.3299, 0.7002, 0.9554], ["C", "4e", 0.4082, 0.0228, 0.3317], ["N", "4e", 0.1121, 0.2033, 0.4454], ["N", "4e", 0.2263, 0.6838, 0.4273], ["N", "4e", 0.3546, 0.0395, 0.2325]], "relaxed_in": "r²SCAN", "starting_structure": "a measured one from the Crystallography Open Database"}, "ground_state": {"method": "r²SCAN", "program": "dft", "energy_above_hull_meV_per_atom": 135, "magnetic_order": "ferromagnetic", "kind_of_order_is_decided_in_this_method": false}, "notes_on_the_results": {"notes": ["Every transition is moved up by 1.87 eV, which makes the least direct gap 2.67 eV, as in HSE06. That is also its band gap, to within 0.02 eV.", "The transition across r²SCAN's least direct gap, at Γ, is forbidden or nearly so: its Kane energy 2|p|²/m is under 0.01 eV. No transition at that point up to 3.0 eV higher has a mean Kane energy of 1 eV.", "The polarisations' onsets lie close together: their spread, from where one reaches 1 per μm to where all do, is 0.02 eV.", "Up to 10 eV, the mean ε₂, smoothed, has 7 peaks, of which the lowest in energy and the most prominent are 1.4 at 5.4 eV, 2.0 at 6.1 eV, 2.4 at 8.0 eV and 2.9 at 9.0 eV.", "The mean index rises by 0.0226 from 656 to 486 nm, for an Abbe number of 27.0, which doesn't count, since the crystal absorbs at or near those wavelengths.", "Sunlight (AM1.5G) offers 4.4 mA/cm² above the band gap of 2.66 eV, of which a film 500 nm thick on a mirror, with no reflection at its front, absorbs 0.8. With only the radiative loss of a perfect absorber with that gap, a film's efficiency would be 1.6%. That is as uncertain as the absorption near the edge.", "The shift exceeds the gap that it corrects, so the strength of the absorption near the edge is uncertain. Where that absorption is strong, the index is uncertain too, even at long wavelengths. In a magnet one shift for all transitions is crude, and those within an ion's own shell, which colour many such crystals, are missing.", "The remaining notes are on the crystal's structure and ground state.", "The magnetic order is undecided, since the lowest states are too close to rank with confidence. The spins lie 7.7 Å or more apart and hardly couple, so they would be paramagnetic at all but the lowest temperatures.", "Without a U, the gap in r²SCAN of a compound with moments on an open d shell can be several times too narrow."]}, "run_times": {"this_property": ["HSE06 single point with band energies (32 atoms, 12 k-points, bands at 8 k-points, spin-polarised): 1.8 min on 32 vCPUs (AMD EPYC).", "r²SCAN single point with independent-particle optics, 2 runs (32 atoms, 72 k-points, spin-polarised): 12 min (1 k-point for the optics, 56 empty bands) and 37 min (142 empty bands) on 16 vCPUs (AMD EPYC).", "Together these used 14 vCPU-hours."]}}